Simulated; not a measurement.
{"formula": "RbYF4", "space_group": "Cmcm", "property": "Bader charges", "method": {"name": "r²SCAN, with Bader's analysis of the density", "program": "our DFT code", "known_error": "In our tests on over 100 crystals, our DFT code's and VASP's mean charges of an element differed by 0.01 e in the median, and by about 0.3 e at most, in perchlorates, where our DFT code's match a calculation with all the electrons."}, "notes": ["A Bader charge is not an oxidation state: in a salt it's usually smaller, and in an alloy it also counts how the atoms share the space.", "Our own script averages the atoms' charges, and gives any maximum of the density on a bond between two like atoms of a non-metal or metalloid to those atoms.", "The remaining notes are on the crystal's structure and ground state.", "The gap of a halide in r²SCAN is typically 25 to 35% too narrow, by our tests."], "caution": "The crystal's structure or ground state is in some doubt; see the notes after the results.", "structure": {"cell": {"a": 4.382, "b": 13.219, "c": 8.424}, "sites": [["Rb", "4c", 0, 0.2694, 0.25], ["Y", "4a", 0, 0, 0], ["F", "4b", 0, 0.5, 0], ["F", "4c", 0, 0.0468, 0.25], ["F", "8f", 0, 0.1563, 0.5615]], "relaxed_in": "r²SCAN", "starting_structure": "a calculated one, made by putting other elements into a structure from the Materials Project or the Crystallography Open Database and relaxing it with the learned potential PET-OMat"}, "values": {"mean_charges_e": {"Rb": 0.92, "Y": 2.39, "F": -0.83}, "mean_basin_volumes_Å3": {"Rb": 27.3, "Y": 12.4, "F": 18.5}}, "ground_state": {"method": "r²SCAN", "program": "our DFT code", "energy_above_hull_meV_per_atom": 71, "magnetic_order": "none"}, "notes_on_the_results": {"notes": ["The basins leave out 7% of the cell, where the density is under 0.001 electrons per bohr³.", "The remaining notes are on the crystal's structure and ground state.", "Another structure of this formula, one built by analogy with a form of RbNdF₄, in space group Pnma, lies 56 meV per atom below the crystal."]}, "run_times": {"this_property": ["Our DFT code, r²SCAN single point with Bader charges (12 atoms, 144 k-points): 16 s on 4 vCPUs (Intel Xeon)."]}}